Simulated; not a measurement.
{"material": "amorphous C₅₉B₄₁ at 2.167 g/cm³", "family": "covalent amorphous films", "design": {"base": "B", "second": "C", "second_percent": 59, "third": null, "third_percent": 0, "fourth": null, "fourth_percent": 0, "packing": 72}, "nominal_atomic_percent": {"B": 41.0, "C": 59.0}, "method": "Learned potentials (NEPs) cooled 6 melts of about 100 atoms (starting temperature 3300 to 3700 K) at 7.6 to 33 K/ps, at the design's density. Of several coolings of each, the amorphous one of lowest energy was annealed by the learned potential PET-MAD. The amorphous ones were 6 from NEP89. r²SCAN+rVV10 then relaxed each glass's atoms at 0 K. Springs hindered gas molecules from forming while it was hot, and where there is Si they also hinder any O from bonding to C or H. The density is an input. So fast a quench leaves far more dangling bonds than a real film has, and the composition may really crystallise or unmix. VASP then calculated the cells in r²SCAN+rVV10 at one k-point, without spin. A cell counts as relaxed if no force is over 0.15 eV/Å. A learned potential proposes how the ions follow a strain or a field, and directions in which it slides are pinned. That can leave one cell's modulus a fifth too high. The moduli are Voigt's averages, an upper bound. Neighbours are counted within 0.4 Å of the sum of their covalent radii but not across four-membered rings, and their means are over the atoms other than hydrogen. The mean bond length averages each kind of bond's median, and leaves out bonds to hydrogen. The formation energy is from the elements' crystals and molecules, whose runs had their own cutoff and k-meshes, with no correction. The electrons' responses are plain r²SCAN's. The spectrum is of independent electrons on a finer mesh, with the empty bands raised by HSE06's shift. The index is at 633 nm, from ε∞ in a finite field, with that spectrum's dispersion. A defect's absorption can pull a cell's index below √ε∞.", "check_against_measurements": {"summary": "Against measurements on deposited films, at their measured densities, this method's mean error, and its root-mean-square error in a change, were: Young's modulus 15% high and 31% (9 cases, and 4 with no value); index 31% high and 76% (10 cases, and 7 with no value); dielectric constant κ 4% low and 23% (13 cases, and 1 with no value). Over amorphous materials of all sorts, they were 1% high and 2% for 50 bond lengths, and 1% high and 13% for 53 coordination numbers. The index did no better than predicting no change. No formation energy or thermal conductivity was compared.", "properties": {"Young's modulus": {"bar": "missed, with an error in a change of 31%, against a bar of 22% and 143% for predicting no change", "least_change_taken_as_resolved": "37%"}, "dielectric constant κ": {"bar": "missed, with an error in a change of 23%, against a bar of 15% and 40% for predicting no change", "least_change_taken_as_resolved": "27%"}, "mean bond length": {"bar": "missed, with an error in a change of 2.7% among films, against a bar of 2% and 22% for predicting no change", "least_change_taken_as_resolved": "4%"}, "mean coordination number": {"bar": "missed, with an error in a change of 13% (15% among films), against a bar of 10% and 69% for predicting no change", "least_change_taken_as_resolved": "17%"}}, "failed": {"refractive index": "an error in a change of 76%, against a bar of 3.5% and 18% for predicting no change"}}, "density_g_per_cm3": {"mean": 2.167, "standard_error": 0.0, "cells": 6}, "youngs_modulus_gpa": {"mean": 240.139, "standard_error": 5.848, "cells": 6}, "mean_coordination": {"mean": 3.51, "standard_error": 0.033, "cells": 6}, "mean_bond_length_angstrom": {"mean": 1.578, "standard_error": 0.004, "cells": 6}, "formation_energy_ev_per_atom": {"mean": 0.431, "standard_error": 0.006, "cells": 6}, "pressure_gpa": {"mean": -3.81, "standard_error": 1.093, "cells": 6}, "reuss_lower_bound_on_youngs_modulus_gpa": 214.206, "neighbours": {"B": {"B": {"number": 0.577, "median_distance_angstrom": 1.882}, "C": {"number": 2.947, "median_distance_angstrom": 1.587}}, "C": {"B": {"number": 2.048, "median_distance_angstrom": 1.587}, "C": {"number": 1.452, "median_distance_angstrom": 1.47}}}, "notes_on_the_results": {"remarks": ["Cell 1 gave no response to a field. Its ε∞ was very uneven or far too large, as a level in the gap can make it, and is left out.", "Cell 2 gave no response to a field. Its ε∞ was very uneven or far too large, as a level in the gap can make it, and is left out.", "Cell 3 gave no response to a field. Its ε∞ was very uneven or far too large, as a level in the gap can make it, and is left out.", "Cell 4 gave no response to a field. The electrons didn't reach self-consistency.", "HSE06's highest filled and lowest empty levels at Γ, which may be a defect's, lie 1.06, 0.79, 0.76, 0.67 eV apart in the cells. It puts the six levels on each side of the gap 0.54 eV further apart, on average, than r²SCAN does."]}, "run_times": ["melt and quenches on learned NEPs in LAMMPS, and an anneal on PET-MAD-S 1.6, 6 runs (98 to 102 atoms): 4,723 to 5,412 s each on 4 vCPUs (AMD EPYC).", "r²SCAN+rVV10 relaxation in VASP, 6 runs (98 to 102 atoms): 509 to 1,732 s each on 16 vCPUs (AMD EPYC, Intel Xeon).", "r²SCAN response to a field in VASP, 3 runs (98 to 102 atoms): 1,133 to 1,661 s each on 16 vCPUs (AMD EPYC, Intel Xeon).", "r²SCAN+rVV10 force constants in VASP (98 atoms): 579 s on 16 vCPUs (AMD EPYC).", "r²SCAN+rVV10 elastic constants in VASP, 6 runs (98 to 102 atoms): 731 to 1,319 s each on 16 vCPUs (AMD EPYC, Intel Xeon).", "HSE06 levels in VASP, 4 runs (98 to 102 atoms): 34 to 91 s each on 16 vCPUs (AMD EPYC, Intel Xeon).", "r²SCAN optical spectrum in VASP, 4 runs (98 to 102 atoms): 212 to 315 s each on 16 vCPUs (AMD EPYC).", "r²SCAN+rVV10 force constants in VASP, with no result, 2 runs: 386 to 738 s each on 16 vCPUs (AMD EPYC).", "r²SCAN response to a field in VASP, with no result: 3,418 s on 16 vCPUs (AMD EPYC)."]}